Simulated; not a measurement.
{"formula": "Y4ZrSb5", "space_group": "I4/m", "property": "orbital make-up of the electronic states", "method": {"name": "r²SCAN+rVV10, with Löwdin's projections of the states", "program": "our DFT code", "known_error": "In our tests on 61 crystals, our DFT code and VASP agreed within 0.05 eV on a centre and 1 point on a share nine times in ten, but another choice of orbitals often changes a share by 10 to 60% of itself, and typically moves a centre by 0.1 eV, or by 0.3 for an early metal's d and 0.7 for a metal's p."}, "notes": ["Our DFT code projects the states on free atoms' orbitals, made orthogonal by Löwdin's method, and our own script averages over energy, so counts and shares are approximate.", "A shell's centre is the mean energy of the middle 80% of its filled states, over all its element's atoms, and its marks are the means around their 10% and 90% points. Its count includes its share of the bonds, so a formally empty shell has one too.", "Energies are from the Fermi level, and states are counted down to −17 eV. A shell may have gaps between its marks, so its centre is a mean and needn't be a level. Weight in a distant band can pull a mark far out, and the centre too.", "Densities of states are of both spins, and are converged to about 5%, except beside narrow peaks and in dips. Those at the Fermi level are averaged over about 0.1 eV, so beside a steep edge they take in its tail.", "The rest of the states lies in shells that aren't named, such as most elements' outer s, or in no orbital, as between the atoms. Most metals' empty p shells aren't projected on, so their neighbours' counts and shares take in part of that weight.", "The d shell of Y is wide enough to take in part of the neighbours' states, so its weight in the filled states and at the Fermi level can be too high.", "These states are calculated without spin–orbit coupling, which would split Sb 5p."], "values": {"filled_shells": {"Y 4d": {"electrons_per_atom": 2.1, "centre_eV": null, "lower_mark_eV": null, "upper_mark_eV": -1.2}, "Zr 4d": {"electrons_per_atom": 2.9, "centre_eV": -2.72, "lower_mark_eV": null, "upper_mark_eV": -0.8}, "Sb 5s": {"electrons_per_atom": 1.5, "centre_eV": -9.64, "lower_mark_eV": -10.2, "upper_mark_eV": -8.8}, "Sb 5p": {"electrons_per_atom": 3.9, "centre_eV": -2.81, "lower_mark_eV": -4.2, "upper_mark_eV": -1.6}}, "states_at_the_fermi_level_per_eV_per_atom": 0.26, "mean_states_per_eV_per_atom_in_ranges_from_the_fermi_level": {"−1.5 to 0 eV": 0.2, "−0.3 to 0 eV": 0.2, "0 to 0.3 eV": 0.34, "0 to 1.5 eV": 0.6}, "shares_at_the_fermi_level_percent": {"Y 4d": 44, "Zr 4d": 32, "Sb 5p": 19, "the rest": 5}, "states_at_the_fermi_level_per_eV_per_atom_of_its_element": {"Y 4d": 0.29, "Zr 4d": 0.83, "Sb 5s": 0.002, "Sb 5p": 0.096}}, "structure": {"cell": {"a": 9.64, "c": 6.099}, "sites": [["Y", "8h", 0.1987, 0.4037, 0], ["Zr", "2a", 0, 0, 0], ["Sb", "2b", 0, 0, 0.5], ["Sb", "8h", 0.0985, 0.7086, 0]], "relaxed_in": "r²SCAN+rVV10", "starting_structure": "a calculated one from the Alexandria database"}, "ground_state": {"method": "r²SCAN+rVV10", "program": "our DFT code", "energy_above_hull_meV_per_atom": 33, "magnetic_order": "none"}, "notes_on_the_results": {"notes": ["Part of Y 4d lies far down, among the s bands, which pull its lower mark down to −8.1 eV, and can pull its centre too, which comes out at −2.95 eV, so neither is given as a value.", "Part of Zr 4d lies far down, among the s bands, which pull its lower mark down to −6.3 eV, so that isn't given as a value.", "Within 1.5 eV of the Fermi level the density of states, per eV and atom and averaged over about 0.1 eV, is highest (0.96) at the upper end of that range. Within 1.5 eV of the Fermi level it is lowest (0.12) at −0.80 eV."]}, "run_times": {"this_property": ["Our DFT code, r²SCAN+rVV10 single point with density of states (10 atoms, 7×7×7 k-mesh, 13×13×13 k-mesh for the density of states): 59 s on 16 vCPUs (AMD EPYC)."]}}